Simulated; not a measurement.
{"formula": "Sr3Cu2Ga7", "space_group": "R-3m", "property": "orbital make-up of the electronic states", "method": {"name": "r²SCAN, with Löwdin's projections of the states", "program": "our DFT code", "known_error": "In our tests on 61 crystals, our DFT code and VASP agreed within 0.05 eV on a centre and 1 point on a share nine times in ten, but another choice of orbitals often changes a share by 10 to 60% of itself, and typically moves a centre by 0.1 eV, or by 0.3 for an early metal's d and 0.7 for a metal's p."}, "notes": ["Our DFT code projects the states on free atoms' orbitals, made orthogonal by Löwdin's method, and our own script averages over energy, so counts and shares are approximate.", "A shell's centre is the mean energy of the middle 80% of its filled states, over all its element's atoms, and its marks are the means around their 10% and 90% points. Its count includes its share of the bonds, so a formally empty shell has one too.", "Energies are from the Fermi level, and states are counted down to −12 eV, or −17 for Ga 4s and Ga 4p. A shell may have gaps between its marks, so its centre is a mean and needn't be a level. Weight in a distant band can pull a mark far out, and the centre too.", "Densities of states are of both spins, and are converged to about 5%, except beside narrow peaks and in dips. Those at the Fermi level are averaged over about 0.1 eV, so beside a steep edge they take in its tail.", "The rest of the states lies in shells that aren't named, such as most elements' outer s, or in no orbital, as between the atoms. Most metals' empty p shells aren't projected on, so their neighbours' counts and shares take in part of that weight.", "The empty d shell of Sr is projected on for the shares, and not for the counts.", "The d shell of Sr is wide enough to take in part of the neighbours' states, so its weight at the Fermi level can be too high."], "values": {"filled_shells": {"Cu 3d": {"electrons_per_atom": 9.7, "centre_eV": -3.29, "lower_mark_eV": -4.1, "upper_mark_eV": -2.4}, "Ga 4s": {"electrons_per_atom": 1.2, "centre_eV": -6.07, "lower_mark_eV": -9.2, "upper_mark_eV": -1.9}, "Ga 4p": {"electrons_per_atom": 2.5, "centre_eV": -2.8, "lower_mark_eV": -7.4, "upper_mark_eV": -0.5}}, "states_at_the_fermi_level_per_eV_per_atom": 0.37, "mean_states_per_eV_per_atom_in_ranges_from_the_fermi_level": {"−1.5 to 0 eV": 0.47, "−0.3 to 0 eV": 0.39, "0 to 0.3 eV": 0.33, "0 to 1.5 eV": 0.3}, "shares_at_the_fermi_level_percent": {"Ga 4p": 55, "Sr 4d": 27, "Ga 4s": 9, "Cu 3d": 4, "the rest": 6}, "states_at_the_fermi_level_per_eV_per_atom_of_its_element": {"Sr 4d": 0.4, "Cu 3d": 0.093, "Ga 4s": 0.059, "Ga 4p": 0.35}}, "structure": {"cell": {"a": 5.661, "c": 26.089}, "sites": [["Sr", "3a", 0, 0, 0], ["Sr", "6c", 0, 0, 0.1425], ["Cu", "6c", 0, 0, 0.3369], ["Ga", "3b", 0, 0, 0.5], ["Ga", "18h", 0.1625, 0.8375, 0.2575]], "relaxed_in": "r²SCAN", "starting_structure": "a calculated one from the Alexandria database"}, "ground_state": {"method": "r²SCAN", "program": "our DFT code", "energy_above_hull_meV_per_atom": 109, "magnetic_order": "none"}, "notes_on_the_results": {"notes": ["Within 1.5 eV of the Fermi level the density of states, per eV and atom and averaged over about 0.1 eV, is highest (0.62) at −1.45 eV. It stays above half of that from −2.38 to +0.23 eV, which reaches beyond those 1.5 eV. Within 1.5 eV of the Fermi level it is lowest (0.27) at +0.90 eV."]}, "run_times": {"this_property": ["Our DFT code, r²SCAN single point with density of states, 2 runs (12 atoms, 8×8×8 k-mesh, 14×14×14 k-mesh for the density of states): 37 to 47 s each on 16 vCPUs (AMD EPYC).", "Of these, the runs added for the analysis of the shells (methods run: r²SCAN) used 13 vCPU-minutes.", "Of these, the runs added for the analysis of the Fermi level (methods run: r²SCAN) used 9.9 vCPU-minutes.", "A calculation may also rest on runs that weren't added for it."]}}